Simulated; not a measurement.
{"formula": "Li2C6H4O8S2·2H2O", "space_group": "P-1", "property": "lattice thermal conductivity", "of": {"temperature_K": 600}, "method": {"name": "the phonons' Boltzmann equation with three-phonon, four-phonon and isotope scattering, and wave-like tunnelling between branches, on forces from r²SCAN+rVV10", "program": "The DFT code, phono3py 4.13 and FourPhonon 1.3, with our own scripts for the force constants", "known_error": "In our tests near 300 K, some in PBEsol, crystals that were too anharmonic for this method or had imaginary modes came out at 0.3 to 4 times the measured value."}, "notes": ["An element's sites are numbered in the order in which the structure lists them.", "Wavevectors q are in the reciprocal axes of the conventional cell.", "The remaining notes are on the crystal's structure and ground state.", "The gap in r²SCAN+rVV10 is typically 20 to 30% too narrow, by our tests."], "caution": "Some of these results are doubtful; see the notes after them.", "structure": {"cell": {"a": 4.686, "b": 7.057, "c": 8.341, "alpha": 92.62, "beta": 95.51, "gamma": 101.29}, "sites": [["Li", "2i", 0.1804, 0.3529, 0.4726], ["H", "2i", 0.0032, 0.0753, 0.2818], ["H", "2i", 0.2344, 0.9757, 0.6078], ["H", "2i", 0.3348, 0.8078, 0.9541], ["H", "2i", 0.3718, 0.7324, 0.6853], ["C", "2i", 0.4065, 0.6729, 0.9729], ["C", "2i", 0.4048, 0.5984, 0.1241], ["C", "2i", 0.5022, 0.5744, 0.8471], ["O", "2i", 0.11, 0.8623, 0.6471], ["O", "2i", 0.0796, 0.5903, 0.3586], ["O", "2i", 0.1892, 0.8893, 0.2162], ["O", "2i", 0.4387, 0.2068, 0.5987], ["O", "2i", 0.5074, 0.641, 0.6972], ["S", "2i", 0.298, 0.7291, 0.2853]], "relaxed_in": "r²SCAN+rVV10", "starting_structure": "a measured one from the Crystallography Open Database"}, "values": {"conductivity_W_per_m_K": null}, "ground_state": {"method": "r²SCAN+rVV10", "program": "dft", "energy_above_hull_meV_per_atom": 126, "magnetic_order": "none"}, "notes_on_the_results": {"notes": ["The conductivity isn't settled, since the calculation gives its phonons a mean width of 23.4% of their frequencies, counting none as over 100%, which is too wide for the method, whose limit is 8%. That width may be the method's error, since the crystal has stiff bonds, with phonons up to 3561 cm⁻¹, and where such bonds swing, as in a molecular ion, this method can overstate four-phonon scattering. Without four-phonon scattering, whose calculated rates are unsure once they are so high, the mean width would be 5.2%. The fitted force constants give no imaginary phonon.", "Much of the heat would pass by tunnelling between modes, which this method overestimates in a crystal of weakly bound layers, chains or molecules. The solution itself came to 1.80 W/(m K), as a mean over directions. That and the figures below may be far off, and count as no values. In our tests, crystals that were too anharmonic mostly came out at 0.4 to 0.9 times their measured conductivities, but CuI at 4 times. The force constants were fitted to the forces in 142 randomly displaced supercells, with Born charges found by perturbation theory with r²SCAN.", "By direction, the solution came to 1.71 W/(m K) along a, 1.95 along b and 1.99 along c, and its principal values are 1.10, 1.89 and 2.43. The lowest lies 32° from the normal to b and c. The lowest isn't settled, since much of it is tunnelling between modes, which this method overestimates across weakly bound layers or chains.", "The heat capacity is 3.07 MJ/(m³ K). In displacements as large as classical thermal motion's, the cubic forces are 20% of the harmonic ones. The strongest bonds set that figure, which says little of a loosely held atom. Over all the modes, most of which carry little heat, the phonons' widths are on average 23.4% of their frequencies, and would be 5.2% without four-phonon scattering. Four-phonon collisions make 36% of the scattering of those that carry the heat.", "Half of the heat is carried by phonons below 49 cm⁻¹, and nine tenths below 198, in a spectrum that reaches 3561 and whose widest gap runs from 1689 to 3181. Half is carried by free paths of over 5.6 nm, in modes that hold 0.55% of the heat capacity. Half is carried by phonons that are faster than 2.6 km/s, and half by those that live longer than 1.9 ps. These medians follow whichever modes still carry the heat, so more scattering can raise them.", "By frequency, in steps of 50 cm⁻¹ from zero, the shares of the heat are 54, 27, 5, 4, 3 and 3%, with 4% above 300. By branch, counted from the lowest at each wavevector, the first 6 carry 32, 26, 20, 3, 2 and 1%, and the other 78 together 17%.", "These are the 8 modes with the largest shares of the heat on this mesh of 225 wavevectors, each with its number of equivalent wavevectors, its frequency, speed and lifetime, and their joint share: branch 1 at q = (0, 0, 1/5), ×2, 15 cm⁻¹, 2.4 km/s, 20 ps, 4.5%; branch 3 at q = (0, 1/5, 0), ×2, 48 cm⁻¹, 5.1 km/s, 2.5 ps, 3.2%; branch 2 at q = (0, 0, 1/5), ×2, 28 cm⁻¹, 3.6 km/s, 6.0 ps, 3.2%; branch 2 at q = (1/9, 0, 0), ×2, 26 cm⁻¹, 3.9 km/s, 4.7 ps, 2.9%; branch 1 at q = (1/9, 0, 0), ×2, 18 cm⁻¹, 2.6 km/s, 9.8 ps, 2.6%; branch 3 at q = (1/9, 0, 0), ×2, 36 cm⁻¹, 4.8 km/s, 2.7 ps, 2.5%; branch 3 at q = (0, 0, 1/5), ×2, 49 cm⁻¹, 4.6 km/s, 2.5 ps, 2.1%; branch 1 at q = (1/9, 0, −1/5), ×2, 34 cm⁻¹, 3.3 km/s, 4.6 ps, 1.9%. The modes nearest Γ also stand for the longer waves that the mesh misses, so their shares, and those of the lowest frequencies, depend on the mesh. The four-phonon rates are sampled at random, so the lifetime and share of a mode that is scattered mostly that way can be far off.", "It would be 24% higher without four-phonon scattering, the same with one isotope of each element, and the same by relaxation times, which treat every collision as resisting the flow. Tunnelling between modes gives 68% of it, or 1.2 W/(m K), which is left out of the shares of the heat above. Our own correction for the longest sound waves, which phono3py's mesh samples poorly, gives 6% of the conductivity. In grains of 100 nm, whose walls scatter every phonon, it is 1.75 W/(m K), or 97% as much. That includes 1.2 W/(m K) of tunnelling, which was calculated again with the walls' scattering added to the modes' widths. Of the heat in those grains, tunnelling aside, half is carried below 49 cm⁻¹ and nine tenths below 210, and the lowest three branches carry 76%. Tunnelling isn't calculated again for the mean values without four-phonon scattering and with one isotope of each element, but is held at 1.2 W/(m K).", "By the fitted force constants, the lowest optical mode at Γ is 72 cm⁻¹, with 68% of its kinetic energy on O (23% on O5 and 12% on O2) and 20% on S; and the lowest mode of the waves that double the cell, at q = (0, 0, 1/2), is 31 cm⁻¹, with 64% of its kinetic energy on O (13% on O2 and 13% on O4) and 22% on S. Under 40 cm⁻¹ the fit can be off by tens of cm⁻¹, and can hide a weak instability. A mode can be low because its atoms are heavy, so these shares needn't show which atom is held most loosely.", "At 600 K its phonons are strongly damped. Heat then also shifts their frequencies, which is left out, and can change the value by a third or more. The widths and the four-phonon share may be too high, and the conductivity too low, since the crystal has stiff bonds, with phonons up to 3561 cm⁻¹, and where such bonds swing, as in a molecular ion, this method can overstate four-phonon scattering. Hydrogen's zero-point motion is large, and its effect on the force constants is left out. In our test, r²SCAN gave LiH 1.5 times its measured conductivity, and NaH 3 times a pressed pellet's.", "In its harmonic spectrum, by frozen waves, a mode at Γ or on the zone's boundary is too soft, beside the calculation's noise, to be sure of its frequency or that it's real."]}, "run_times": {"this_property": ["Drawing of randomly displaced supercells: 5 s on 4 vCPUs (Intel Xeon).", "r²SCAN+rVV10 single point, 146 runs: from 5 s (140 atoms, 2 k-points) to 18 s (140 atoms, 2×2×2 k-mesh) on 16 vCPUs (AMD EPYC), summing to 23 min.", "r²SCAN DFPT permittivity and Born charges with their ground state (28 atoms, 40 k-points, further k-points of its own for the field's response): 17 s on 16 vCPUs (AMD EPYC).", "phono3py and FourPhonon, phonon Boltzmann transport with three-phonon scattering and randomly sampled four-phonon processes, after a fit of force constants to given forces (28 atoms, 225 three-phonon q-points): 23 min on 32 vCPUs (AMD EPYC).", "Together these used 18 vCPU-hours."]}}